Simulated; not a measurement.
{"formula": "ScSiSe3", "space_group": "R-3", "property": "point defect", "of": {"defect": "N on Se's site"}, "method": {"name": "HSE06 supercell at one k-point, with the atoms held where r²SCAN+rVV10 left them after a search in PBEsol, and corrected for its size", "program": "VASP 6.6.1, with our DFT code for the band gap and the permittivities, and pydefect 0.10.1 for the correction", "known_error": "Only two deep acceptors' levels were checked, which were 0.06 and 0.13 eV deeper than measured."}, "notes": ["Charges from +1 to −1 were calculated, in a supercell of 50 atoms whose images lie 10.0 Å apart. There, at one mean-value k-point, away from Γ, VASP relaxed ten defect structures with PBEsol, and then, with r²SCAN+rVV10, the best at each charge that the defect held. A relaxation stops, often at its first step in the second functional, once it is predicted to gain under 4 meV more in the first or 8 meV in the second, and that gain is counted. One that runs out of steps may have up to 50 meV left. The size correction (after Kumagai and Oba) uses a static permittivity of 5.7 to 14.7 by axis.", "Only the nearest neighbours are listed, so longer bonds may be left out.", "The remaining notes are on the crystal's structure and ground state.", "The gap in r²SCAN+rVV10 is typically 20 to 30% too narrow, by our tests."], "caution": "Some of these results are doubtful; see the notes after them.", "values": {"host_band_gap_eV": 2.03, "stable_charges": null, "transition_levels": [{"charges": "+1/-1", "above_valence_band_eV": null, "below_conduction_band_eV": null}]}, "structure": {"cell": {"a": 6.492, "c": 19.977}, "sites": [["Sc", "6c", 0, 0, 0.1664], ["Si", "6c", 0, 0, 0.4437], ["Se", "18f", -0.0004, 0.34, 0.5857]], "relaxed_in": "r²SCAN+rVV10", "starting_structure": "a guess, made by putting other elements into another crystal's structure, and relaxing or resizing it with learned potentials"}, "ground_state": {"method": "r²SCAN+rVV10", "program": "our DFT code", "energy_above_hull_meV_per_atom": 0, "magnetic_order": "none"}, "notes_on_the_results": {"notes": ["VASP then ran HSE06 on two of the defect's structures and on the perfect cell, with the atoms held. Those are the states that were stable in r²SCAN or might become so, and the hybrid hasn't tested any other charge. The valence-band top is the perfect cell's highest level, moved by r²SCAN's step from its k-point to the true top, and the gap of 2.0 eV is HSE06's by our DFT code.", "As the Fermi level rises through the gap, the defect's charge seems to go from +1 to −1. (+1/−1) isn't settled: at a charge of 0, the search for a trapped hole found only one that has at most a quarter of its orbital on any one atom, and whose depth this method can't give. Such a carrier can still be a small polaron that one atom shares with its neighbours. By r²SCAN or r²SCAN+rVV10, with the self-interaction taken out, most that we examined had over two thirds of their orbital on seven atoms. Whatever that state's energy, the charges +1 and −1 cross 0.98 eV above the valence-band top and 1.06 eV below the conduction-band bottom, so the acceptor level is at least that deep. The charge of +1 may not be stable at all, since the state at a charge of 0 may lie lower.", "Counting from the valence-band top, the study from r²SCAN+rVV10's energies, in the same gap, has (+1/−1) unsettled at 0.85 eV.", "At a charge of −1, it has 1 Si at 1.72 Å and 2 Sc at 2.07 Å, where Se had 1 Si at 2.29 Å and 2 Sc at 2.74 Å, and lies 0.8 Å off the site. At a charge of +1, it has 2 Si at 1.78 Å and 2 Sc at 2.41 Å, where Se had 1 Si at 2.29 Å and 2 Sc at 2.74 Å, and lies 1.6 Å off the site, and one Se atom has moved 0.8 Å towards the defect's site."]}, "run_times": {"this_property": ["Our DFT code, r²SCAN single point, 2 runs (10 atoms): 7 s (50 k-points) and 13 s (196 k-points) on 4 vCPUs (AMD EPYC).", "Our DFT code, r²SCAN single point with band energies, 4 runs (10 atoms): from 7 s (98 k-points, bands at 4 k-points) to 16 s (50 k-points, bands at 65 k-points) on 4 vCPUs (AMD EPYC), summing to 48 s.", "Our DFT code, HSE06 single point with band energies (10 atoms, 81 k-points, bands at 3 k-points): 13 min on 16 vCPUs (AMD EPYC).", "Our DFT code, r²SCAN DFPT Γ-point phonons, permittivity and Born charges with their ground state (10 atoms, 81 k-points, further k-points of its own for the field's response): 57 s on 16 vCPUs (AMD EPYC).", "pydefect, finite-size charge corrections, 38 runs: 2 to 5 s each on 4 vCPUs, summing to 2.0 min.", "Its runs, timed or not, include those on the perfect crystal, and the semilocal search for the defect's structures."]}}